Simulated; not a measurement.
{"formula": "Mn6GeSi", "space_group": "P4/mmm", "property": "electric field gradients and quadrupole couplings", "method": {"name": "r²SCAN", "program": "dft", "known_error": "In our tests on 74 crystals, none a known magnet or with a U, 83 quadrupole couplings lay typically 10% from the measured ones, but small ones can be far off, and in four salts with nearly degenerate d orbitals Fe's Mössbauer splittings were mostly 1.6 to 3 times too large."}, "notes": ["The gradients are for atoms at rest. Vzz is the tensor's principal value of largest size. A coupling is the size of eQVzz/h, for the isotope's tabulated quadrupole moment Q (Stone, IAEA, INDC(NDS)-0833, 2021). A site's number counts its element's sites in the structure's order.", "The gradients are those of the magnetic state, whose order, uneven filling of the orbitals or slight distortion can give a site a gradient or an asymmetry that the structure's symmetry forbids. Where it makes a site's atoms differ, the largest is given. An NQR line leaves out the hyperfine field of that order, which would split it.", "The remaining notes are on the crystal's structure and ground state.", "r²SCAN can give a metal moments that are too large, or that the real one lacks, and can choose the wrong order.", "r²SCAN's large moments on Mn made several metals' volumes over 5% too large in our tests."], "caution": "Some of these results are doubtful; see the notes after them.", "structure": {"cell": {"a": 3.724, "c": 7.17}, "sites": [["Mn", "1a", 0, 0, 0], ["Mn", "1d", 0.5, 0.5, 0.5], ["Mn", "4i", 0, 0.5, 0.2438], ["Ge", "1b", 0, 0, 0.5], ["Si", "1c", 0.5, 0.5, 0]], "relaxed_in": "r²SCAN", "starting_structure": "a calculated one from the Open Quantum Materials Database"}, "values": {"sites": {"Mn1": {"Vzz_1e21_V_per_m2": -2.33, "asymmetry": 0.0, "Vzz_axis": "along c", "isotope": "55Mn", "quadrupole_coupling_size_MHz": 18.6, "highest_NQR_line_MHz": 5.59}, "Mn2": {"Vzz_1e21_V_per_m2": -3.1, "asymmetry": 0.0, "Vzz_axis": "along c", "isotope": "55Mn", "quadrupole_coupling_size_MHz": 24.8, "highest_NQR_line_MHz": 7.43}, "Mn3": {"Vzz_1e21_V_per_m2": 3.09, "asymmetry": 0.37, "Vzz_axis": "along c", "isotope": "55Mn", "quadrupole_coupling_size_MHz": 24.7, "highest_NQR_line_MHz": 7.22}, "Ge": {"Vzz_1e21_V_per_m2": -1.19, "asymmetry": 0.0, "isotope": "73Ge", "quadrupole_coupling_size_MHz": 5.66, "highest_NQR_line_MHz": 0.944}, "Si": {"Vzz_1e21_V_per_m2": -0.84, "asymmetry": 0.0}}}, "ground_state": {"method": "r²SCAN", "program": "dft", "energy_above_hull_meV_per_atom": 0, "magnetic_order": "ferrimagnetic"}, "notes_on_the_results": {"notes": ["By Löwdin's projections, Mn1's d orbitals hold 5.65 electrons, and dxy + dx²−y² − (dxz + dyz)/2 − dz² is +0.01, with z along the axis of Vzz; Mn2's d orbitals hold 5.63 electrons, and dxy + dx²−y² − (dxz + dyz)/2 − dz² is −0.01, with z along the axis of Vzz; Mn3's d orbitals hold 5.92 electrons, and dxy + dx²−y² − (dxz + dyz)/2 − dz² is +0.09, with z along the axis of Vzz. These counts move charge from anions to cations, so they compare only between sites with like neighbours, and to about 0.03 electron. A positive imbalance makes Vzz more positive, but uneven p orbitals, which aren't counted, often outweigh it.", "At Ge and Si, a coarser mesh of k-points may change the gradient by up to a quarter, or by 0.04 × 10²¹ V/m² where it is small.", "The remaining notes are on the crystal's structure and ground state.", "The crystal's relaxation moved far from the starting structure."]}, "run_times": {"this_property": ["r²SCAN single point with electric field gradients, 2 runs (8 atoms, spin-polarised): 28 s (1,728 k-points) and 48 s (3,872 k-points) on 16 vCPUs (AMD EPYC).", "r²SCAN single point (8 atoms, 968 k-points, spin-polarised): 80 s on 4 vCPUs (AMD EPYC).", "Together these used 26 vCPU-minutes."]}}